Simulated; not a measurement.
{"material": "amorphous Al₅₅Si₂₉Na₁₆ oxide", "nominal_atomic_percent": {"Al": 22.13, "Na": 6.44, "O": 59.76, "Si": 11.67}, "how_its_cells_were_made": "The learned potential PET-MAD-S 1.6 cooled 6 melts of about 102 atoms (starting temperature 3700 to 4300 K) at 81 to 94 K/ps, with its pressure corrected to DFT's, to 45% of their starting temperature, and then to 300 K in a few ps. VASP, in r²SCAN+rVV10 without spin, then relaxed each glass's atoms and volume at 0 K. Springs kept the hot anions from pairing. So fast a quench leaves more disorder than a real glass has, and the composition may really crystallise or unmix.", "cells": 6, "density": {"method": "The volume that VASP's r²SCAN+rVV10 gave after the learned potential's quench.", "known_error": "It was 4% from the measured density (root mean square) in 45 oxide glasses and dense films.", "g_per_cm3": 2.63}, "thermal_conductivity": {"method": "Calculated by the harmonic theory of Allen and Feldman, in r²SCAN+rVV10 without spin, by our plane-wave PAW DFT code. That relaxed each cell's atoms again at its volume, to 0.003 eV/Å, and found its force constants by perturbation theory, at 500 eV and Γ. They were interpolated to 4×4×4 wavevectors, with the long-ranged forces of the Born charges. A mode's diffusivity sums its couplings to the others by the heat flux, and we gave that sum's delta function a Gaussian's standard deviation of 1.3 to 1.5 meV, which is four spacings of the lower half of the modes. The modes have Bose–Einstein statistics, and the structure is frozen at every temperature. Anharmonicity, the long free paths of sound waves, any electrons' heat and a film's interfaces are left out.", "known_error": "It usually reads low, and it failed its check on films. For about 55 bulk oxide glasses at room temperature, it gave a median 0.8 of the measured value, and 0.65 to 1.1 for eight in ten. About a quarter of those were measured as diffusivities, which we multiplied by our own heat capacities. For 19 oxide and nitride films the median was 0.8 too, but that range was 0.5 to 1.6, and it predicted the changes between one laboratory's films no better than assuming none. In–Zn and In–Ga–Zn oxides read 0.45 to 0.75, and no oxide of Hf or Zr could be checked. Other temperatures are nearly unchecked, and the cold values can be much lower still, as Si₃N₄'s was at 100 K.", "numerical_tests": "In tests on three to fourteen oxide cells each, other k-points, a higher cutoff or HSE06 moved the value at 300 K by under 2%. Twice the atoms moved Al₂O₃'s by 2%, and SiO₂'s by −1 ± 8%. VASP's force constants, with our own sum, agreed within 3% in two cells.", "cautions": ["Some of these results are doubtful; see the notes after them."], "at_300_k_w_per_m_k": 1.01, "its_standard_error_over_the_cells": 0.02, "by_cell_at_300_k_w_per_m_k": {"1": 1.02, "2": 0.908, "3": 1.02, "4": 1.05, "5": 1.02, "6": 1.05}, "thermal_diffusivity_at_300_k_mm2_per_s": 0.485, "by_temperature_w_per_m_k": {"100 K": 0.463, "150 K": 0.674, "200 K": 0.824, "250 K": 0.932, "300 K": 1.01, "400 K": 1.11, "500 K": 1.18, "600 K": 1.21}, "notes_on_the_results": {"cautions": ["In cell 3, some interpolated modes away from Γ are imaginary, and are left out."]}}, "minimum_thermal_conductivity": {"method": "Cahill and Pohl's formula, for comparison, with the speeds of sound from Voigt's averages of VASP's r²SCAN+rVV10 elastic constants. For those a learned potential proposed how the ions follow a strain.", "known_error": "For about 75 oxides and nitrides, the value at 300 K was a median 1.0 times the measured one, and 0.7 to 1.6 for eight in ten. Such cells' Young's moduli average about a fifth under the measured ones, so the speeds are probably a tenth low.", "longitudinal_and_transverse_speeds_km_per_s": [6.6, 3.73], "at_300_k_w_per_m_k": 1.2, "at_high_temperature_w_per_m_k": 1.4}, "thermodynamics": {"method": "Our harmonic sums over the same r²SCAN+rVV10 modes of our DFT code, at constant volume.", "known_error": "They weren't checked against measurements. They leave out anharmonicity, expansion, the glass transition and the configurational entropy.", "heat_capacity_j_per_g_k": {"100 K": 0.279, "150 K": 0.446, "200 K": 0.586, "250 K": 0.7, "300 K": 0.793, "400 K": 0.925, "500 K": 1.01, "600 K": 1.07}, "vibrational_entropy_at_300_k_j_per_k_and_mole_of_atoms": 15.0, "zero_point_energy_mev_per_atom": 91.6}, "vibrations": {"method": "Our sums over the same harmonic r²SCAN+rVV10 modes and Allen–Feldman diffusivities of our DFT code, with the cells pooled. A participation ratio is 1 where all atoms share a mode's energy equally.", "known_error": "They weren't checked against measurements. In four cells of various glasses, VASP's wavenumbers agreed within about 5 cm⁻¹ (root mean square). So small a cell describes the lowest band poorly, and overstates a localised mode's participation ratio.", "columns": ["per cent of the modes", "their mean diffusivity in mm²/s", "per cent of the conductivity at 300 K", "their mean participation ratio at Γ", "per cent of the infrared intensity at Γ, by the Born charges of every cell"], "by_wavenumber_per_cm": {"0 to 100": [4.9, 0.854, 13.2, 0.26, 0.4], "100 to 200": [13.8, 0.62, 26.1, 0.4, 1.7], "200 to 300": [14.6, 0.57, 23.7, 0.45, 3.6], "300 to 400": [13.3, 0.468, 15.9, 0.48, 7.2], "400 to 500": [11.0, 0.361, 8.8, 0.45, 9.1], "500 to 600": [8.1, 0.315, 4.7, 0.36, 7.1], "600 to 700": [8.3, 0.285, 3.6, 0.31, 12.0], "700 to 800": [7.6, 0.222, 2.0, 0.25, 12.9], "800 to 900": [4.7, 0.138, 0.6, 0.12, 11.0], "900 to 1000": [5.7, 0.144, 0.6, 0.12, 15.3], "1000 to 1100": [5.6, 0.199, 0.6, 0.13, 13.7], "1100 to 1200": [2.4, 0.185, 0.2, 0.07, 5.6], "1200 to 1300": [0.1, 0.082, 0.0, 0.02, 0.3]}}, "dielectric_response": {"method": "Perturbation theory in r²SCAN+rVV10 by our DFT code, on a shifted 2×2×2 mesh, with the ions' part from the harmonic modes at Γ. One soft mode can dominate that part in a cell, so these are medians over every cell.", "known_error": "These weren't themselves checked against measurements. In 356 oxide cells both constants were a median 2% above those of a method in VASP, whose static constant erred by about 25% against measured oxides. That one was 1.6 to 1.8 times too high for five of nine films with much La or Zr, and only 0.4 to 0.6 of the four highest measured constants, those of Nb₂O₅, SrTa₂O₆, LaLuO₃ and a bismuth borate.", "electronic_dielectric_constant": 2.43, "static_dielectric_constant": 6.45, "mean_born_charges_e": {"Al": 2.65, "Na": 1.1, "O": -1.7, "Si": 3.05}}, "run_times": ["r²SCAN+rVV10 relaxation, perturbation theory with a field and Allen–Feldman sums in our DFT code, 6 runs (97 to 104 atoms): 326 to 497 s each on 16 vCPUs (AMD EPYC)."]}